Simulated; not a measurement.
{"formula": "Zr5MnSb3", "space_group": "P-62m", "property": "Bader charges", "method": {"name": "r²SCAN, with Bader's analysis of the density", "program": "our DFT code", "known_error": "In our tests on over 100 crystals, our DFT code's and VASP's mean charges of an element differed by 0.01 e in the median, and by about 0.3 e at most, in perchlorates, where our DFT code's match a calculation with all the electrons."}, "notes": ["Sites are numbered by element in the order of the structure's list, and are given only where an element's atoms differ by 0.05 e or more.", "A Bader charge is not an oxidation state: in a salt it's usually smaller, and in an alloy it also counts how the atoms share the space.", "Our own script averages the atoms' charges, and gives any maximum of the density on a bond between two like atoms of a non-metal or metalloid to those atoms.", "Electrons between the atoms, as in an electride, count as an atom's unless the density has a maximum there.", "The values leave out spin–orbit coupling.", "The remaining notes are on the crystal's structure and ground state.", "r²SCAN can give a metal moments that are too large, or that the real one lacks, and can choose the wrong order."], "values": {"mean_charges_e": {"Zr": 1.08, "Mn": -0.76, "Sb": -1.54}, "charges_of_unlike_sites_e": {"Zr1": 1.2, "Zr2": 1.16, "Zr3": 0.92, "Sb1": -1.58, "Sb2": -1.5}, "mean_basin_volumes_Å3": {"Zr": 16.8, "Mn": 18.7, "Sb": 29.3}}, "structure": {"cell": {"a": 8.689, "c": 5.826}, "sites": [["Zr", "3f", 0.2555, 0, 0], ["Zr", "3g", 0.7137, 0, 0.5], ["Zr", "4h", "1/3", "2/3", 0.2518], ["Mn", "2e", 0, 0, 0.2854], ["Sb", "3f", 0.6093, 0, 0], ["Sb", "3g", 0.3725, 0, 0.5]], "relaxed_in": "r²SCAN", "starting_structure": "a calculated one from the Materials Cloud three-dimensional crystals database, as copied in the data set Massive Atomic Diversity"}, "ground_state": {"method": "r²SCAN", "program": "our DFT code", "energy_above_hull_meV_per_atom": 56, "magnetic_order": "antiferromagnetic"}, "notes_on_the_results": {"notes": ["The remaining notes are on the crystal's structure and ground state.", "The crystal's relaxation began in space group P6_3/mcm with 18 atoms in the primitive cell, and didn't keep that symmetry.", "Against the structure on which the magnetic orders were first compared, the lowest one's relaxation shifts atoms by up to 0.21 Å."]}, "run_times": {"this_property": ["Our DFT code, r²SCAN single point with Bader charges (36 atoms, 240 k-points, spin-polarised): 8.8 min on 16 vCPUs (AMD EPYC)."]}}